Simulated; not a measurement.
{"formula": "K2Rh2SnO6", "space_group": "C2/m", "property": "Mössbauer parameters", "of": {"nucleus": "119Sn"}, "method": {"name": "r²SCAN", "program": "dft", "known_error": "In our tests its isomer shifts missed 27 measured ones by 0.12 mm/s on average, and its splittings were typically a quarter off, and too large for tin(II)."}, "notes": ["The parameters are for atoms at rest. Velocities are for the γ ray of 23.87 keV. The splitting has the sign of eQVzz, for the excited level's tabulated quadrupole moment Q of −132 mb (Stone, IAEA, INDC(NDS)-0833, 2021).", "The isomer shift is against CaSnO₃ or SnO₂, from the density at the nucleus by a straight line that is fitted to the measured shifts of 27 sites. How well it ranks similar crystals hasn't been tested.", "Spin–orbit coupling is left out, which can move the gradients at and beside Sn. In our tests it moved some heavy elements' by next to nothing, and Bi's in Bi₂Se₃ by over half.", "The remaining notes are on the crystal's structure and ground state.", "In our tests on compounds of Rh, Ir, Pd, Pt or Au with oxygen or a halogen, the gap in r²SCAN was typically 30 to 50% narrower than HSE06's, which may itself be too wide."], "values": {"sites": {"Sn": {"isomer_shift_mm_per_s": 0.68, "quadrupole_splitting_mm_per_s": -0.89, "Vzz_1e21_V_per_m2": 10.7, "asymmetry": 0.02, "Vzz_axis": "at 66° to its shortest bond (to O)"}}}, "structure": {"cell": {"a": 5.402, "b": 9.442, "c": 6.389, "beta": 108.06}, "sites": [["K", "4g", 0, 0.1711, 0], ["Rh", "4h", 0, 0.3336, 0.5], ["Sn", "2c", 0, 0, 0.5], ["O", "4i", 0.275, 0, 0.3301], ["O", "8j", 0.2285, 0.169, 0.6689]], "relaxed_in": "r²SCAN", "starting_structure": "a calculated one from the Alexandria database"}, "ground_state": {"method": "r²SCAN", "program": "dft", "energy_above_hull_meV_per_atom": 0, "magnetic_order": "none"}, "notes_on_the_results": {"notes": ["By Löwdin's projections, Sn's valence shell holds 0.95 s and 1.48 p electrons, of which the p orbital along the axis of Vzz holds 0.47 electrons, and the two across it 0.51 each on average. These counts move charge from anions to cations, so they compare only between sites with like neighbours, and to about 0.03 electron. In our tests an imbalance of under 0.2 electron followed the gradient poorly. In a few test crystals an s electron was worth about +3.6 mm/s of shift, and a p electron −0.4."]}, "run_times": {"this_property": ["r²SCAN single point with electric field gradients (11 atoms, 240 k-points): 24 s on 4 vCPUs (Intel Xeon).", "r²SCAN single point (11 atoms, 240 k-points): 23 s on 4 vCPUs (Intel Xeon).", "Together these used 3.1 vCPU-minutes."]}}